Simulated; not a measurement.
{"property": "migration barrier, by several methods", "host": "MoS2", "host_structure": "bulk 2H", "defect": "interstitial Co", "charge": 1, "unpaired_electrons": 2, "definition": "The highest point of the lowest path that was found on which the guest can travel without end in at least one direction, counted from the defect's lowest form (a form is a relaxed local minimum), at a fixed charge and spin. As for diffusion in equilibrium, the path needn't pass through that form, though a guest that starts there has to get out of it first. The guest may take a host atom's site while that atom stays beside it (within 3.3 Å for the lowest form, unless the path has a lower one, and about 4.7 Å on the way, or 0.3 Å more in the larger cell). It leaves out the energy to form the defect, and any trapping at others. That path is r²SCAN's, for travel within the (0 0 1) plane. A rough first look in r²SCAN tried the charges +3, +2, +1 and 0, and set aside +3, for which it had no lowest form that held its carriers. This one was taken as the lowest of the rest over part of the gap. It needn't be the stable one at a given Fermi level.", "in_every_method": "The structures are r²SCAN's, in fixed supercells on the host's measured lattice (Physical Review B 65, 092105, 2002), and the other methods' values are at those. A method shares the doubts of those that it builds on. There is no zero-point, thermal or spin–orbit term, and the two functionals have no added dispersion term. The number of unpaired electrons is held. A charged cell has a uniform background, and no correction, which would nearly cancel in a barrier.", "check_against_measurements": "Only the two functionals were set against measurements of anything like this defect. The search can miss a lower form or path, which no later method would mend, and a measured barrier can include trapping or be along a harder direction.", "methods": [{"method": "r²SCAN", "program": "dft", "how": "Plane-wave PAW DFT, on the host's measured lattice (Physical Review B 65, 092105, 2002), with the supercell fixed and all atoms free, but for one far atom in each layer, whose two coordinates along the layer were fixed to keep the layers in register. Forms were relaxed from many starts and joined by climbing-image elastic bands, in r²SCAN at 420 eV, in 72 sites with one mean-value k-point. The search then went on from its low forms and hops in 192 sites with one mean-value k-point. In all it took 121 relaxations and 67 bands in r²SCAN. r²SCAN's barrier is from single points on the deciding structures, at 520 eV with 2×2×2 k-points. Those runs were made earlier, and aren't among the times below.", "known_error": "It missed 10 loosely measured barriers of interstitials, most in nitrides, by 0.43 eV on average (at worst 1.15 too low).", "barrier_eV": 0.5}, {"method": "HSE06", "program": "dft", "how": "r²SCAN's value, plus the change from r²SCAN to HSE06 in self-consistent single points, in 72 sites at 520 eV with one mean-value k-point.", "known_error": "With its own structures it did about as well as r²SCAN on those.", "barrier_eV": 0.37}, {"method": "RPA+ on r²SCAN's orbitals", "program": "dft", "how": "r²SCAN's value, plus the change from r²SCAN to exact exchange with random-phase correlation and a local short-range correction, evaluated once on r²SCAN's orbitals. That is for the whole cell of 72 sites at 500 eV, without the cores' correlation, at the one k-point (½, ½, 0).", "known_error": "It wasn't checked on this sort of defect, and was no nearer than r²SCAN to other guests' measured barriers. Another k-point moved its change by up to 0.24 eV in a test with a small gap, and by 0.03 or less in four others.", "barrier_eV": 0.46, "each_run_with_its_scf": ["37.0 minutes on 32 vCPUs, with 30 GiB", "34.5 minutes on 32 vCPUs, with 30 GiB"]}, {"method": "RPA+ on HSE06's orbitals", "program": "dft", "how": "HSE06's value, plus the change from HSE06 to exact exchange with random-phase correlation and a local short-range correction, evaluated once on HSE06's orbitals. That is for the whole cell of 72 sites at 500 eV, without the cores' correlation, at the one k-point (½, ½, 0).", "known_error": "It wasn't checked on this sort of defect, and was no nearer than r²SCAN to other guests' measured barriers. Other k-points moved its change by up to 0.05 eV in five hops in Si and Ge.", "doubts": ["Some of these results are doubtful; see the notes after them."], "barrier_eV": 0.39, "each_run_with_its_scf": ["44.8 minutes on 32 vCPUs, with 39 GiB", "43.1 minutes on 32 vCPUs, with 39 GiB"], "notes_on_the_results": {"doubts": ["The program warned of gap_may_close, as given below."]}}, {"method": "CCSD(T) embedded in RPA+", "program": "dft", "how": "The value in RPA+ on HSE06's orbitals, plus the change when coupled cluster with singles, doubles and perturbative triples replaces it for 48 electrons on and around 1 Co and 4 S, in the same cell and at the same k-point. It keeps about 8 to 11 virtual natural orbitals for each occupied one, with an MP2 correction for more. The rest of the crystal stays in RPA+.", "known_error": "It wasn't checked on this sort of defect, and was no nearer than r²SCAN to other guests' measured barriers. A larger region or more virtual orbitals moved it by up to 0.03 eV in five simple closed-shell hops.", "doubts": ["Some of these results are doubtful; see the notes after them."], "barrier_eV": 0.56, "each_run_with_its_scf_and_rpa": ["103.3 minutes on 60 vCPUs, with 59 GiB", "110.7 minutes on 60 vCPUs, with 58 GiB"], "notes_on_the_results": {"doubts": ["The program warned of embedding_open_shell_cut and gap_may_close, as given below."]}}], "warnings_in_those_runs": {"gap_may_close": "In an SCF for embedding: The band gap may be spurious or overestimated because this calculation uses exact exchange with too few k-points.", "correlation_precision": "With these settings, the correlated method runs partly below double precision.", "embedding_open_shell_cut": "Energy differences, such as spin gaps, can be wrong by several tenths of an eV."}, "structures": {"about": "r²SCAN's places in the smaller cell, in Å, of the atoms near the change, at the minimum and then at the saddle, where like atoms are paired by nearness. The saddle needn't lie beside the minimum, so the arrows needn't show a single hop, and an atom's periodic image may be nearer to the guest than the place that is shown. A star marks CCSD(T)'s region.", "unit_cell_ang": [[3.169, 0.0, 0.0], [-1.585, 2.744, 0.0], [0.0, 0.0, 12.324]], "supercell_ang": [[9.507, 5.489, 0.0], [0.0, -10.978, 0.0], [0.0, 0.0, -12.324]], "atoms": ["Co* 0.00 0.00 0.00 → -0.73 -0.42 0.13", "S* 0.11 0.07 2.10 → 0.10 0.06 2.05", "S* -1.55 1.02 -1.13 → -1.57 1.05 -1.18", "S* 0.11 -1.85 -1.13 → 0.12 -1.89 -1.18", "S* 1.68 0.97 -1.11 → 1.68 0.97 -1.13", "Mo 0.08 0.05 -2.70 → 0.08 0.05 -2.69", "S -3.08 -1.78 -1.12 → -3.08 -1.78 -1.15", "S -3.06 0.07 2.00 → -3.06 0.05 1.97", "S -1.48 -2.68 2.00 → -1.48 -2.67 1.97"]}, "run_times": ["r²SCAN single point, in the DFT code, 2 runs (73 atoms): 21 to 26 s each on 16 vCPUs (AMD EPYC).", "HSE06 single point, in the DFT code, 2 runs (73 atoms): 248 to 253 s each on 16 vCPUs (AMD EPYC).", "RPA+ single point on r²SCAN's orbitals, in the DFT code, 2 runs (73 atoms): 2,070 to 2,221 s each on 32 vCPUs (AMD EPYC).", "RPA+ single point on HSE06's orbitals, in the DFT code, 2 runs (73 atoms): 2,585 to 2,687 s each on 32 vCPUs (AMD EPYC).", "CCSD(T) within RPA+ single point on HSE06's orbitals, in the DFT code, 2 runs (73 atoms): 6,200 to 6,642 s each on 60 vCPUs (Intel Xeon)."]}